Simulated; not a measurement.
{"formula": "K4Ti2(PO4)F9", "space_group": "P2_1/c", "property": "orbital make-up of the electronic states", "method": {"name": "r²SCAN, with Löwdin's projections of the states", "program": "our DFT code", "known_error": "In our tests on 61 crystals, our DFT code and VASP agreed within 0.05 eV on a centre and 1 point on a share nine times in ten, but another choice of orbitals often changes a share by 10 to 60% of itself, and typically moves a centre by 0.1 eV, or by 0.3 for an early metal's d and 0.7 for a metal's p."}, "notes": ["Our DFT code projects the states on free atoms' orbitals, made orthogonal by Löwdin's method, and our own script averages over energy, so counts and shares are approximate.", "A shell's centre is the mean energy of the middle 80% of its filled states, over all its element's atoms, and its marks are the means around their 10% and 90% points. Its count includes its share of the bonds, so a formally empty shell has one too.", "What a shell has below the lowest energy that is counted, as in the 2s bands of N, O and F, is left out, so its count can be short.", "Energies are from the valence-band top, and states are counted down to −12 eV, or −17 for K 3p. A shell may have gaps between its marks, so its centre is a mean and needn't be a level. Weight in a distant band can pull a mark far out, and the centre too.", "The shares of the highest filled and the lowest empty state are means over any states that are degenerate with them. Those within 0.3 eV can differ, since a flatter band nearby can outweigh that state.", "The rest of the states lies in shells that aren't named, such as most elements' outer s, or in no orbital, as between the atoms. Most metals' empty p shells aren't projected on, so their neighbours' counts and shares take in part of that weight.", "The remaining notes are on the crystal's structure and ground state.", "In a wide-gap oxide of Ti, V, Nb, Ta, Mo or W, the gap in r²SCAN is typically 0 to 15% below the measured edge of absorption, by our tests."], "structure": {"cell": {"a": 5.808, "b": 10.949, "c": 20.094, "beta": 105.89}, "sites": [["K", "4e", 0.1237, 0.2417, 0.1376], ["K", "4e", 0.3404, 0.0456, 0.8302], ["K", "4e", 0.3589, 0.0419, 0.3499], ["K", "4e", 0.4589, 0.7256, 0.4854], ["Ti", "2a", 0, 0, 0], ["Ti", "2c", 0, 0, 0.5], ["Ti", "4e", 0.2845, 0.7466, 0.7559], ["P", "4e", 0.0432, 0.7473, 0.0927], ["O", "4e", 0.0682, 0.6656, 0.5338], ["O", "4e", 0.1201, 0.6195, 0.073], ["O", "4e", 0.2031, 0.2501, 0.3976], ["O", "4e", 0.2392, 0.7139, 0.6591], ["F", "4e", 0.0575, 0.632, 0.7655], ["F", "4e", 0.0575, 0.6303, 0.241], ["F", "4e", 0.1506, 0.5372, 0.4312], ["F", "4e", 0.175, 0.5773, 0.9454], ["F", "4e", 0.2603, 0.1004, 0.5424], ["F", "4e", 0.2916, 0.0529, 0.0601], ["F", "4e", 0.3407, 0.7242, 0.3525], ["F", "4e", 0.4736, 0.127, 0.7211], ["F", "4e", 0.4735, 0.1373, 0.2404]], "relaxed_in": "r²SCAN", "starting_structure": "a measured one from the Crystallography Open Database"}, "values": {"filled_shells": {"K 3p": {"electrons_per_atom": 6.0, "centre_eV": -10.54, "lower_mark_eV": -10.9, "upper_mark_eV": -10.4}, "Ti 3d": {"electrons_per_atom": 1.8, "centre_eV": -3.92, "lower_mark_eV": -5.1, "upper_mark_eV": -2.7}, "P 3p": {"electrons_per_atom": 1.0, "centre_eV": -4.52, "lower_mark_eV": -5.7, "upper_mark_eV": -1.9}, "O 2p": {"electrons_per_atom": 5.0, "centre_eV": -2.29, "lower_mark_eV": -5.8, "upper_mark_eV": -0.1}, "F 2p": {"electrons_per_atom": 5.6, "centre_eV": -2.86, "lower_mark_eV": -4.1, "upper_mark_eV": -1.8}}, "shares_within_0.3_eV_of_the_valence_band_top_percent": {"O 2p": 92, "F 2p": 3, "Ti 3d": 2, "P 3p": 1, "the rest": 2}, "shares_within_0.3_eV_of_the_conduction_band_bottom_percent": {"Ti 3d": 82, "F 2p": 10, "O 2p": 4, "the rest": 3}, "shares_of_the_highest_filled_state_percent": {"O 2p": 96, "F 2p": 1, "the rest": 2}, "shares_of_the_lowest_empty_state_percent": {"Ti 3d": 83, "F 2p": 8, "O 2p": 5, "P 3p": 1, "the rest": 4}}, "ground_state": {"method": "r²SCAN", "program": "our DFT code", "energy_above_hull_meV_per_atom": 0, "magnetic_order": "none"}, "notes_on_the_results": {"notes": ["The highest energy at which K 3p holds most of the states is −10.36 eV, and the next band begins 2.60 eV above that."]}, "run_times": {"this_property": ["Our DFT code, r²SCAN single point with density of states (80 atoms, 45 k-points, 150-point k-mesh for the density of states): 10 min on 16 vCPUs (Intel Xeon)."]}}